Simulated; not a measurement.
{"formula": "CuMnO2", "space_group": "C2/m", "property": "the elastic constants, and the bulk, shear and Young's moduli", "method": {"name": "small strains, starting from the crystal as relaxed in BLYP", "program": "our DFT code", "run_in": "BLYP", "as_run": ["Our DFT code strained the relaxed crystal, in BLYP."], "by_quantity": ["bulk modulus: BLYP, Hill's mean"], "in_general": "The cell is strained slightly along each independent direction, its atoms are relaxed, and the elastic constants are read from the stresses, in the ground state's own method and magnetic order. The moduli are Hill's means for a dense polycrystal at 0 K. They say how a perfect crystal gives at first, and nothing of when it yields or breaks. Our DFT code, VASP or ABINIT gives the forces and stresses, and our own scripts fit the constants to them. Outside our DFT code they also relax the atoms, and they correct VASP's stress for its cutoff."}, "notes": ["Our DFT code strained the relaxed crystal, in BLYP."], "caution": "Some of these results are doubtful; see the notes after them.", "values": {"bulk_modulus_in_GPa": 84, "shear_modulus_in_GPa": 39, "Young's_modulus_in_GPa": 101}, "structure": {"cell": {"a": 5.914, "b": 2.912, "c": 5.965, "beta": 104.2}, "sites": [["Cu", "2a", 0, 0, 0], ["Mn", "2d", 0, 0.5, 0.5], ["O", "4i", 0.0847, 0, 0.3209]], "relaxed_in": "BLYP", "starting_structure": "a calculated one from the Materials Project"}, "notes_on_the_results": {"notes": ["Elastic constants in GPa (atoms relaxed under strains of about 1%, x along a and y in the plane of a and b, averaged over magnetic domains): C₁₁ = 66.7, C₁₂ = 41.1, C₁₃ = 45.2, C₂₂ = 231, C₂₃ = 91.2, C₃₃ = 299, C₄₄ = 32.5, C₅₅ = 20.3, C₆₆ = 35.1, C₁₅ = −3.0, C₂₅ = −3.7, C₃₅ = −8.5, C₄₆ = −4.8.", "A polycrystal, by Hill's mean: bulk modulus 84.1 GPa, shear modulus 39.0 GPa, Young's modulus 101 GPa, Poisson's ratio 0.30. The crystal is so anisotropic that the mean is only a rough guide, since Reuss's and Voigt's bounds put the bulk modulus between 62.4 and 106 GPa and the shear modulus between 32.5 and 45.5 GPa."]}, "run_times": {"this_calculation": ["Our DFT code, BLYP relaxation in a fixed cell for the elastic constants, 13 runs (8 atoms, 594 k-points, spin-polarised): from 20 s (3 steps) to 43 s (4 steps) on 16 vCPUs, summing to 6.4 min."]}}